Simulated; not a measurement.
{"formula": "Sc2ZrZn3", "space_group": "P4/mmm", "property": "magnetic ground state among collinear orders", "method": {"name": "r²SCAN", "program": "dft", "known_error": "On metals with no moment on V to Ni or in an f shell in our tests, it told rightly whether a magnet has a net moment or is an antiferromagnet in 4 of 7, gave moments to 7 of 18 that have no magnetic order, and made weak magnets' moments several times too large. Its competing phases and elements may have used any of our builds. Put on one zero, their energies agreed within 0.13 meV per atom in nine of ten, but about one magnetic run in fifty ended in another state."}, "notes": ["The moments are spins alone, and a site's is that within a sphere whose radius is about 0.4 of its atom's shortest bond.", "The polarisation is averaged over about 0.1 eV."], "caution": "Some of these results are doubtful; see the notes after them.", "structure": {"cell": {"a": 3.322, "c": 10.01}, "sites": [["Sc", "2g", 0, 0, 0.3333], ["Zr", "1a", 0, 0, 0], ["Zn", "1d", 0.5, 0.5, 0.5], ["Zn", "2h", 0.5, 0.5, 0.1688]], "relaxed_in": "r²SCAN", "starting_structure": "a calculated one from the Alexandria database"}, "values": {"magnetic_order": "ferromagnetic", "kind_of_order_is_decided_in_this_method": true, "net_moment_μB_per_formula_unit": 0.55, "magnetisation_T": 0.058, "site_moments_μB": {"Sc": 0.08, "Zr": 0.18}, "spin_polarisation_at_fermi_level_percent": 6, "list_of_orders": [{"order": "parallel spins", "energy_meV_per_magnetic_atom": 0}, {"order": "no moments", "energy_meV_per_magnetic_atom": 7.8}]}, "ground_state": {"method": "r²SCAN", "program": "dft", "energy_above_hull_meV_per_atom": 7}, "notes_on_the_results": {"notes": ["By their coarse meshes of k-points, the list's energies can be several meV off.", "DFT often gives a metal weak moments that the real one lacks, so this one's may not be real.", "This is the lowest state found from seven collinear starts. The list's distances and energies, per Zr, are from rougher runs with fewer k-points, on the structure relaxed from parallel spins. With the full k-points, and relaxed only where that promised a gain, the best other state lies 8.4 meV per Zr higher."]}}